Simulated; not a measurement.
{"material": "amorphous Al₀.₆Si₀.₄O₀.₆₈N₀.₆₈ on 4H-SiC", "family": "amorphous insulators on GaN and silicon carbide", "design": {"channel": "4H-SiC", "host": "Al", "guest": "Si", "share": 0.4, "nitrogen": 0.5}, "what": "one cell of amorphous Al₀.₆Si₀.₄O₀.₆₈N₀.₆₈", "formula": "Al33N37O38Si22", "method": "Quenched from the melt with the learned potential PET-MAD, which also gave the vibrations, and relaxed with its cell in r²SCAN (our DFT code). The gap with vibrations is from one snapshot, so its difference from the gap at rest is noisy. A gap is at Γ. It passes over one filled level for every 20 anions, and up to as many empty ones that are spread over fewer than ten atoms. The optical permittivity is from r²SCAN in VASP.", "check_against_measurements": {"summary": "Barriers for holes were compared with 18 photoemission values from three groups, mostly of simple oxides on GaN. A change of insulator within one group's values was 0.63 eV off, against 1.03 eV for predicting no change, but among the metal oxides alone it was hardly better than predicting no change. Barriers for electrons failed the same check (1.6 eV off, no better than no change), and oxynitrides, the interface's own dipole and the other properties are unchecked.", "properties": {"barrier for holes": {"bar": "missed, with an error in a change of 0.63 eV, where 0.5 was allowed and predicting no change gives 1.03", "least_change_taken_as_resolved": "0.65 eV"}}, "failed": {"barrier for electrons": "an error in a change of 1.63 eV, against a bar of 0.50 and 1.60 for predicting no change"}}, "known_limit": "Against 12 measured cases on GaN and SiC, ten of this method's conduction edges were within about 0.8 eV, as often high as low. MgO's was about 3 eV too low, and that of an oxide of Al and Ti 1.5 eV too high. So a change in the barrier for electrons between insulators was no better than predicting none.", "caveats": ["By our own rule, a cell is partly crystallised if its cations' strongest Bragg peak is over half a perfect crystal's. Glassy ones have 0.15 to 0.4 of it, and some lie between.", "The hybrid's gaps of these glasses can miss those of real films by about 2 eV either way. Silica's is 9.9 eV against a measured 8.9 (Afanas'ev and Stesmans, 2000), and MgO's barriers on GaN are 2.3 eV for holes and 0.1 for electrons, against a measured 1.2 and 2.8 (Supardan and colleagues, 2019)."], "quench_ps": 13.8, "partly_crystallised": false, "density_g_cm3": 2.641, "optical_permittivity_zz": 3.069, "gap_ev": {"r2scan": 3.444, "hse06": 4.341, "dielectric_dependent_pbe0": 5.746, "dielectric_dependent_pbe0_with_vibrations": 5.48}, "cations": {"Al": {"anions_around": 4.061, "median_bond_angstrom": 1.837}, "Si": {"anions_around": 3.955, "median_bond_angstrom": 1.693}}, "largest_force_left_ev_angstrom": 0.018, "structure_from_learned_potential": {"lattice_angstrom": [[11.887, 0.0, 0.0], [0.0, 11.887, 0.0], [0.0, 0.0, 11.887]], "sites_fractional": [["O", 0.4165, 0.1486, 0.5799], ["Al", 0.5608, 0.1884, 0.2552], ["Al", 0.0408, 0.7483, 0.113], ["Si", 0.0726, 0.2239, 0.0798], ["N", 0.3243, 0.9888, 0.4578], ["N", 0.3864, 0.0876, 0.9191], ["N", 0.907, 0.5477, 0.2483], ["O", 0.334, 0.2582, 0.7456], ["Al", 0.3221, 0.1975, 0.1686], ["N", 0.7987, 0.0417, 0.3875], ["Al", 0.1734, 0.6743, 0.6526], ["O", 0.8406, 0.9619, 0.5895], ["N", 0.6241, 0.3669, 0.9735], ["Si", 0.3609, 0.4923, 0.6211], ["N", 0.3813, 0.4868, 0.7578], ["N", 0.0517, 0.8828, 0.0417], ["O", 0.2623, 0.8924, 0.8874], ["Si", 0.2499, 0.2764, 0.6407], ["Al", 0.957, 0.4815, 0.1209], ["O", 0.6268, 0.7078, 0.7292], ["O", 0.9241, 0.7879, 0.2096], ["O", 0.9967, 0.2529, 0.5004], ["Si", 0.6683, 0.7194, 0.9946], ["O", 0.9998, 0.2425, 0.9564], ["O", 0.9365, 0.8444, 0.4232], ["Al", 0.6659, 0.3728, 0.6275], ["N", 0.7865, 0.2792, 0.5769], ["O", 0.6253, 0.9298, 0.7101], ["Al", 0.8663, 0.244, 0.7125], ["Al", 0.7005, 0.9765, 0.9854], ["Al", 0.9059, 0.7027, 0.3309], ["Si", 0.6024, 0.8257, 0.7934], ["O", 0.4785, 0.5342, 0.5687], ["O", 0.472, 0.8202, 0.8274], ["Si", 0.6923, 0.2531, 0.9189], ["N", 0.4767, 0.2116, 0.123], ["Al", 0.647, 0.7573, 0.3806], ["Al", 0.6928, 0.964, 0.5906], ["N", 0.1807, 0.1186, 0.8493], ["Al", 0.2801, 0.5822, 0.8183], ["O", 0.3906, 0.3278, 0.9387], ["N", 0.4081, 0.8788, 0.2532], ["Al", 0.2459, 0.472, 0.4457], ["Al", 0.2675, 0.8212, 0.2463], ["Si", 0.3187, 0.0556, 0.5836], ["O", 0.6958, 0.5177, 0.6175], ["O", 0.2889, 0.3393, 0.2372], ["Si", 0.8975, 0.9681, 0.4673], ["N", 0.8245, 0.9591, 0.0841], ["Al", 0.5081, 0.0963, 0.0071], ["O", 0.2943, 0.7088, 0.7343], ["O", 0.1223, 0.7805, 0.5759], ["O", 0.769, 0.7314, 0.0892], ["Al", 0.9979, 0.5089, 0.3708], ["N", 0.213, 0.2115, 0.0668], ["Al", 0.7626, 0.5445, 0.4829], ["Si", 0.394, 0.4313, 0.2632], ["Al", 0.273, 0.5958, 0.0952], ["Al", 0.0549, 0.4436, 0.7402], ["Al", 0.7428, 0.1731, 0.4574], ["N", 0.6519, 0.1239, 0.9428], ["Si", 0.1552, 0.4018, 0.2352], ["O", 0.5681, 0.3012, 0.7251], ["O", 0.9357, 0.383, 0.6763], ["N", 0.6821, 0.2469, 0.3359], ["O", 0.1487, 0.3551, 0.6773], ["N", 0.9811, 0.1468, 0.6977], ["O", 0.6915, 0.5918, 0.9424], ["N", 0.5468, 0.0507, 0.327], ["Al", 0.5077, 0.577, 0.4147], ["Si", 0.9104, 0.3525, 0.5423], ["O", 0.0349, 0.0356, 0.482], ["N", 0.5446, 0.7193, 0.0763], ["O", 0.3219, 0.095, 0.2727], ["O", 0.0181, 0.614, 0.0345], ["Al", 0.5333, 0.8559, 0.1594], ["O", 0.9415, 0.0323, 0.9101], ["O", 0.0126, 0.1026, 0.1147], ["N", 0.6468, 0.4849, 0.3908], ["N", 0.0499, 0.3492, 0.1534], ["N", 0.8429, 0.4231, 0.0342], ["N", 0.1251, 0.4236, 0.373], ["N", 0.2265, 0.5702, 0.9554], ["N", 0.3705, 0.5175, 0.3697], ["O", 0.4898, 0.3355, 0.3078], ["Si", 0.8004, 0.8435, 0.1605], ["N", 0.3164, 0.9767, 0.7018], ["Si", 0.0534, 0.1503, 0.5765], ["N", 0.22, 0.7467, 0.1193], ["Al", 0.1782, 0.9908, 0.4103], ["Al", 0.436, 0.3497, 0.7995], ["O", 0.2509, 0.566, 0.5684], ["N", 0.6608, 0.5192, 0.1503], ["Al", 0.0324, 0.1202, 0.8401], ["O", 0.1871, 0.5247, 0.1867], ["N", 0.4306, 0.4999, 0.1376], ["O", 0.5697, 0.692, 0.4925], ["O", 0.319, 0.3725, 0.5538], ["N", 0.1154, 0.5862, 0.7662], ["Si", 0.6059, 0.3515, 0.3879], ["Al", 0.1946, 0.8569, 0.0098], ["Al", 0.0781, 0.786, 0.4404], ["O", 0.5413, 0.6593, 0.2883], ["Si", 0.0883, 0.5615, 0.9179], ["N", 0.6813, 0.8359, 0.9121], ["Al", 0.4871, 0.354, 0.0482], ["Al", 0.7503, 0.5436, 0.2714], ["Al", 0.5878, 0.6253, 0.6238], ["N", 0.811, 0.2885, 0.8476], ["N", 0.8942, 0.4699, 0.4736], ["N", 0.6828, 0.8624, 0.253], ["Si", 0.2871, 0.0287, 0.8356], ["Al", 0.3466, 0.8408, 0.7664], ["O", 0.6482, 0.8925, 0.4613], ["N", 0.014, 0.4432, 0.8872], ["Al", 0.2846, 0.2074, 0.9297], ["N", 0.2001, 0.1546, 0.5784], ["Si", 0.4065, 0.0006, 0.3335], ["Si", 0.6721, 0.9757, 0.3485], ["Si", 0.9133, 0.3539, 0.9316], ["N", 0.1549, 0.8645, 0.3352], ["Al", 0.5433, 0.1976, 0.6078], ["Si", 0.9589, 0.9948, 0.0394], ["O", 0.65, 0.1064, 0.5633], ["O", 0.0339, 0.6544, 0.3931], ["Si", 0.5436, 0.6021, 0.1591], ["Si", 0.7101, 0.4779, 0.0216], ["O", 0.5662, 0.9714, 0.0706], ["O", 0.569, 0.3215, 0.5205], ["N", 0.7699, 0.6656, 0.3841]]}, "structure_after_r2scan": {"lattice_angstrom": [[11.577, 0.281, 0.042], [0.281, 11.792, -0.192], [0.042, -0.192, 12.142]], "sites_fractional": [["O", 0.4102, 0.1553, 0.6026], ["Al", 0.5659, 0.1947, 0.2549], ["Al", 0.0499, 0.7466, 0.1095], ["Si", 0.0759, 0.2159, 0.0776], ["N", 0.3335, 0.9954, 0.4601], ["N", 0.4014, 0.0866, 0.9091], ["N", 0.9035, 0.5423, 0.2542], ["O", 0.3129, 0.2668, 0.762], ["Al", 0.3256, 0.1971, 0.1667], ["N", 0.803, 0.0415, 0.3889], ["Al", 0.1549, 0.6752, 0.6602], ["O", 0.8414, 0.961, 0.5875], ["N", 0.6248, 0.3645, 0.9835], ["Si", 0.3565, 0.4969, 0.6246], ["N", 0.3773, 0.4895, 0.758], ["N", 0.0641, 0.8742, 0.0311], ["O", 0.3023, 0.8761, 0.8903], ["Si", 0.25, 0.2759, 0.6426], ["Al", 0.9572, 0.4796, 0.1256], ["O", 0.7008, 0.7354, 0.6766], ["O", 0.9271, 0.7809, 0.2055], ["O", 0.9923, 0.25, 0.5086], ["Si", 0.659, 0.7173, 0.9911], ["O", 0.0045, 0.2355, 0.9563], ["O", 0.9375, 0.8412, 0.4172], ["Al", 0.652, 0.3862, 0.6268], ["N", 0.7787, 0.285, 0.5813], ["O", 0.6258, 0.9455, 0.7144], ["Al", 0.86, 0.2489, 0.715], ["Al", 0.7059, 0.9691, 0.9783], ["Al", 0.9045, 0.7005, 0.3283], ["Si", 0.6357, 0.8212, 0.7658], ["O", 0.4651, 0.5566, 0.5726], ["O", 0.5043, 0.757, 0.7409], ["Si", 0.6984, 0.2494, 0.9268], ["N", 0.4823, 0.2117, 0.1226], ["Al", 0.6368, 0.763, 0.3815], ["Al", 0.6903, 0.9666, 0.5894], ["N", 0.1841, 0.0977, 0.8531], ["Al", 0.27, 0.5856, 0.8196], ["O", 0.3898, 0.3293, 0.9414], ["N", 0.4094, 0.8904, 0.2514], ["Al", 0.24, 0.467, 0.4512], ["Al", 0.2747, 0.82, 0.2479], ["Si", 0.3244, 0.0516, 0.5911], ["O", 0.6788, 0.5294, 0.6193], ["O", 0.292, 0.343, 0.2297], ["Si", 0.8996, 0.9656, 0.4681], ["N", 0.8287, 0.9516, 0.0782], ["Al", 0.5148, 0.0978, 0.0062], ["O", 0.2801, 0.7083, 0.7369], ["O", 0.1091, 0.7808, 0.5797], ["O", 0.7657, 0.7349, 0.0776], ["Al", 0.9919, 0.5025, 0.3759], ["N", 0.22, 0.2029, 0.0615], ["Al", 0.7545, 0.5574, 0.4912], ["Si", 0.3906, 0.4377, 0.2641], ["Al", 0.2706, 0.5866, 0.0976], ["Al", 0.048, 0.4457, 0.7416], ["Al", 0.7444, 0.1767, 0.4596], ["N", 0.6613, 0.1196, 0.9431], ["Si", 0.1519, 0.3995, 0.234], ["O", 0.5594, 0.3095, 0.7208], ["O", 0.9232, 0.3889, 0.6838], ["N", 0.6871, 0.2504, 0.3396], ["O", 0.1398, 0.3615, 0.6603], ["N", 0.9785, 0.1459, 0.7027], ["O", 0.681, 0.5853, 0.9437], ["N", 0.55, 0.06, 0.3264], ["Al", 0.4959, 0.5871, 0.4216], ["Si", 0.9037, 0.3568, 0.5507], ["O", 0.037, 0.0303, 0.4891], ["N", 0.5375, 0.7241, 0.0788], ["O", 0.3231, 0.1097, 0.2784], ["O", 0.0115, 0.6126, 0.0371], ["Al", 0.5363, 0.8645, 0.1604], ["O", 0.9394, 0.0249, 0.9071], ["O", 0.0152, 0.0959, 0.1076], ["N", 0.6411, 0.4919, 0.396], ["N", 0.0492, 0.3423, 0.1534], ["N", 0.8461, 0.4238, 0.0357], ["N", 0.1248, 0.4148, 0.3705], ["N", 0.2237, 0.5752, 0.9568], ["N", 0.3612, 0.5209, 0.3737], ["O", 0.4923, 0.3412, 0.3043], ["Si", 0.8021, 0.8408, 0.1558], ["N", 0.3324, 0.9637, 0.7008], ["Si", 0.0512, 0.1479, 0.5838], ["N", 0.2283, 0.7425, 0.1236], ["Al", 0.182, 0.9805, 0.4246], ["Al", 0.4269, 0.3521, 0.8039], ["O", 0.2349, 0.5623, 0.574], ["N", 0.6603, 0.5256, 0.1545], ["Al", 0.0321, 0.1105, 0.8399], ["O", 0.1734, 0.523, 0.1833], ["N", 0.4243, 0.5051, 0.1411], ["O", 0.5545, 0.7076, 0.492], ["O", 0.3248, 0.3702, 0.5599], ["N", 0.1025, 0.5898, 0.7745], ["Si", 0.6048, 0.3579, 0.3907], ["Al", 0.2132, 0.8397, 0.0023], ["Al", 0.0799, 0.7759, 0.4427], ["O", 0.5296, 0.6653, 0.2914], ["Si", 0.0822, 0.5599, 0.9209], ["N", 0.6687, 0.827, 0.9011], ["Al", 0.4836, 0.3535, 0.0509], ["Al", 0.7448, 0.5433, 0.2798], ["Al", 0.5781, 0.6596, 0.6298], ["N", 0.8123, 0.2883, 0.8529], ["N", 0.8903, 0.4737, 0.4831], ["N", 0.6851, 0.8639, 0.2521], ["Si", 0.3034, 0.0159, 0.8366], ["Al", 0.3642, 0.8234, 0.752], ["O", 0.6455, 0.8998, 0.4587], ["N", 0.0203, 0.4358, 0.8881], ["Al", 0.2854, 0.2027, 0.9222], ["N", 0.1994, 0.1496, 0.5889], ["Si", 0.4086, 0.012, 0.3342], ["Si", 0.6757, 0.9789, 0.3492], ["Si", 0.9181, 0.3513, 0.933], ["N", 0.1658, 0.8528, 0.3486], ["Al", 0.5405, 0.2071, 0.6049], ["Si", 0.9641, 0.9875, 0.0321], ["O", 0.6481, 0.1104, 0.5589], ["O", 0.0341, 0.6465, 0.3937], ["Si", 0.5373, 0.6097, 0.1628], ["Si", 0.7081, 0.477, 0.0273], ["O", 0.5727, 0.9704, 0.0675], ["O", 0.5597, 0.3287, 0.5183], ["N", 0.7651, 0.6692, 0.3861]]}, "run_times": ["r²SCAN and HSE06 on the channel's crystal in our DFT code (8 atoms): 8 s on 16 vCPUs (Intel Xeon).", "melt, quench and vibrations of the glass with PET-MAD, 6 runs (130 atoms): 3,363 to 4,250 s each on 4 vCPUs (AMD EPYC).", "r²SCAN relaxation of the glass in our DFT code, 6 runs (130 atoms): 141 to 482 s each on 16 vCPUs (AMD EPYC, Intel Xeon).", "levels of the glass in our DFT code, once with HSE06 and twice with dielectric-dependent PBE0, 6 runs (130 atoms): 267 to 592 s each on 16 vCPUs (Intel Xeon).", "melt and quench of the insulator on the channel with PET-MAD, 10 runs (300 atoms): 1,216 to 1,930 s each on 16 vCPUs (AMD EPYC, Intel Xeon).", "r²SCAN relaxation of the stack in our DFT code, 10 runs (396 atoms): 212 to 589 s each on 16 vCPUs (Intel Xeon)."]}